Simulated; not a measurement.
{"property": "core-level binding energies and their shifts (XPS)", "surface": "Ge(100)-(2×1), with one SH and one H on each dimer, and every SH on the same side of the row", "species": "What this step leaves on the surface.", "step": "First ligand exchange, on Ge(100)-(2×1), with one SH and one H on each dimer, and every SH on the same side of the row: TiCl₄ binds at S–H and loses Cl as HCl", "equation": "S–H* + TiCl₄ → S–TiCl₃* + HCl", "notation": "A star marks what is bound to the surface.", "molecules": ["TiCl₄, titanium tetrachloride", "HCl, hydrogen chloride"], "structure_from": "r²SCAN+rVV10 in our DFT code relaxed it, after a search with a learned potential. In that functional the step's energy is +0.15 eV, where a negative one is downhill. That doesn't show that the step occurs, and the product may have lower forms.", "series": ["Core levels after a step on several surfaces: TiCl₄ binds at X–H and loses Cl as HCl, changing the surface", "Core levels after a step on Ge(100)-(2×1), with one SH and one H on each dimer, and every SH on the same side of the row: MCl₄ binds at S–H and loses Cl as HCl, changing the central atom M", "Core levels after a step on Ge(100)-(2×1), with one SH and one H on each dimer, and every SH on the same side of the row: TiL₄ binds at S–H and loses L as HL, changing the ligand L"], "slab": "The slab was cut from the bulk crystal, with 7 atomic layers and an H-capped back. The lowest 2 layers and their H are held. The best arrangements from annealing with the learned potential PET-MAD-S were at most 0.01 eV lower in DFT. Here its cell has 56 Ge, 4 S, 23 H, Ti and 3 Cl in all, on 1.28 nm², which makes 0.78 of the added species per nm².", "definition": "A binding energy is the energy that takes one electron out of that atom's core shell, with the other electrons relaxed and the nuclei held, as in the main line of an X-ray photoelectron spectrum (XPS). It counts from the clean face's vacuum level, with the substrate's own lines held where they are on the clean face, as spectra are aligned in practice. A measured spectrum counts from the sample's Fermi level, and so lies several eV lower, so it's the distances between the lines here, the substrate's included, that compare with one. A shift is this line less the other, so that a positive one is a higher binding energy. Its initial-state part is the change in the depth of the shell's Kohn–Sham level without a hole, and its final-state part is the rest, which is negative where the hole is better screened. Satellites, multiplets and vibrations are left out.", "method": "Plane-wave PAW DFT in VASP 6.6.1, in r²SCAN, HSE06 and PBEsol, all on that one structure, with a cutoff of 450 eV, real-space projectors, Gaussian smearing of 0.05 eV, a shifted 2×2 mesh, and the Coulomb kernel cut off across the vacuum. The PAW files are Ge_d, S_GW, H, Ti_sv and Cl_GW. Each energy is the difference of two self-consistent total energies, with and without the hole (ΔSCF). The hole is spherical and has no spin, and the rest of the core is frozen. The runs have no spin. The electron leaves the slab. Our own classical correction turns the thin slab, with a hole in every cell, into a thick solid with one hole. It treats the hole as a charge in a layered dielectric (after Komsa and Pasquarello, Phys. Rev. Lett. 110, 095505, 2013), whose permittivity is the slab's own answer to a field in r²SCAN. With a hole the bands' fillings are held, with few or no empty bands, so VASP's warnings of too few bands and of their order are expected. The energy is minimised until a step gains under 3 meV, or for at most 16 steps (twice, if those still gain over 30), in PBEsol from the ground state's orbitals, and then in each other functional from the last one's. That aims at the state which grows out of the ground state, though where the hole pulls an empty level down, electrons can drift into it. Ge's 3d shell is in the valence, so a hole in its 3p shell stands in for one in 3d. HSE06 took one point of that mesh, plus r²SCAN's change from there to the whole mesh. Charges are Bader's, from critic2, and count the hole's own. They're only a rough guide to a shift, since a hole makes its atom's basin swell, and the border between two atoms of one element moves easily. So a species' gain of Bader electrons overstates what the hole draws from the slab, most of all where its atom is bonded to the surface. A bond here is a distance within about 0.4 Å of the sum of two covalent radii.", "scale": "The calculation gives only differences, so each functional is made to match one measured line of each element, which no shift depends on: Ti 2p3/2 at 453.8 eV from the Fermi level in titanium (as given by the X-Ray Data Booklet), with HSE06 made to match r²SCAN on TiCl4 gas instead; Cl 2p3/2 at 207.39 eV in HCl gas (as given by Beach, 1985); S 2p3/2 at 170.2 eV in H2S gas (as given by Jolly, 1980); Ge 3d5/2 at 36.85 eV in GeH4 gas (our estimate from the unresolved doublet's 36.9 eV in Perry and Jolly, 1973, on a later calibration). ", "known_errors": "Our lab check was on bare and ended faces of Si, Ge, diamond and SiC, small organic molecules on Si and Ge, and bare III–V faces. r²SCAN missed 31 measured shifts between two lines of one element in one sample by 0.12 eV on average, or 25% of their mean size (HSE06 by 0.12 eV and PBEsol by 0.14 eV), and by 0.6 at most, and had the right sign in 24 of the 25 of 0.2 eV or more. It missed 6 distances between lines of unlike elements by 0.17 eV on average, or 0.06% (HSE06 by 0.16 eV and PBEsol by 0.24 eV), and by 0.3 at most. In a change of those from one species or surface to another it missed by 0.23 eV, or 25% of the changes' mean size. That met our own marks. It had no case like this one, with such a species on this sort of substrate, so these values' errors may be larger. A transition metal's own line in a compound is less sure: r²SCAN missed 6 measured shifts of Ti, Cr, Fe and Co between gases by 0.45 eV on average, or 18% (HSE06 by 0.30 eV). The scale of Ti is set in a metallic crystal, and carries over to other materials less well. On such scales r²SCAN's binding energies of gases were off from measurements by -0.1 to +0.1 eV for Sn, -1.2 to -0.3 eV for Ti, -1.1 to -0.3 eV for Cr, +0.3 to +0.4 eV for Fe and +0.2 to +0.9 eV for Co (at most 0.3%), and no other element was tested. A distance between such a line and another element's has that error too, and shifts between like compounds should be surer. On the molecules by which we chose the PAW files, r²SCAN's shifts differed on average from those of all-electron PySCF, whose whole core relaxes, by 0.09 eV for Ti (3%; 3 molecules; 0.10 eV in the final-state part alone), 0.09 eV for Cl (3%; 7 molecules; 0.03 eV in the final-state part alone), 0.29 eV for S (6%; 6 molecules; 0.05 eV in the final-state part alone) and 0.04 eV for Ge (1%; 5 molecules; 0.10 eV in the final-state part alone). In tests on a few insulators and semiconductors, a line moved by 0.03 eV on average and 0.16 at most with the holes twice as far apart, at the same coverage (21 holes, in PBEsol); by 0.03 eV on average and 0.10 at most with a thicker slab (9 holes, in PBEsol); by 0.01 eV on average and 0.08 at most with a finer k-mesh (15 holes, in PBEsol); by 0.03 eV on average and 0.13 at most with a cutoff of 600 eV and exact projectors (9 holes, in r²SCAN). No shift of a surface species from a free molecule was checked against measurements, and such a one also has the error of the face's vacuum level. The lines are for this coverage, and include the field of the species in the other cells. In three PBEsol tests outside metals, a quarter of the coverage moved a line by 0.14 to 0.37 eV, or 14 to 27% of the species' change to the vacuum level. A line also depends on its structure: bonds 0.02 Å shorter moved one molecule's Hf 4f by 0.22 eV.", "substrate": {"about": "Its own lines are of a hole on one atom near the clean slab's middle, which is only 6 Å under its outermost atoms, moved by their initial-state shifts to the mean of that element's atoms there.", "binding_energy_eV": {"Ge 3d5/2": {"r²SCAN": 34.16, "HSE06": 34.25, "PBEsol": 34.18}}, "standard_deviation_of_those_atoms'_levels_in_r²SCAN_eV": {"Ge": 0.11}, "electronic_permittivity_in_the_slab's_middle_in_r²SCAN": 15.1, "change_of_the_vacuum_level_from_the_clean_face's_in_r²SCAN_eV": 0.16}, "lines": [{"line": "Ti 2p3/2", "atom": "Ti1", "which_is": "Ti in Cl3Ti, bonded to 3 Cl, and to S of the surface", "atoms_like_it_with_itself": 1, "bond_lengths_ang": {"Cl": [2.17, 2.19, 2.21], "surface S": [2.23]}, "height_over_the_clean_face's_outermost_heavy_atom_ang": 1.4, "rerun": "So r²SCAN and HSE06 were run again from r²SCAN's own ground state, which stops sooner, with less of that transfer, and those are the values here. Where a transfer is real, the first value may be the better one. PBEsol's correction for the images takes the new dipole too. At first r²SCAN gave 461.62 eV.", "doubt": "Its energy was slow to settle, probably as electrons drifted into a level that the hole pulls down. So every functional's value may include some or all of that transfer, and a measured line may be split, or lie higher. ", "binding_energy_eV": {"r²SCAN": 461.87, "HSE06": 461.84, "PBEsol": 461.42}, "shifts": [{"from": "free TiCl4's Ti bonded to 4 Cl", "eV": {"r²SCAN": -3.08, "HSE06": -3.12, "PBEsol": -3.14}, "initial-state_part_in_r²SCAN_eV": -0.57, "final-state_part_in_r²SCAN_eV": -2.51}], "in_r²SCAN": {"bader_charge_without_and_with_the_hole_e": [1.91, 1.62], "species'_gain_of_bader_electrons_with_the_hole": 0.8, "correction_for_the_hole's_images_already_included_eV": 2.68}}, {"line": "Cl 2p3/2", "atom": "Cl2", "which_is": "Cl in Cl3Ti, bonded to Ti", "atoms_like_it_with_itself": 3, "bond_lengths_ang": {"Ti": [2.21]}, "hydrogen_bonds": ["accepted from S, 2.59 Å from the H"], "height_over_the_clean_face's_outermost_heavy_atom_ang": 1.2, "doubt": "Its energy was slow to settle, probably as electrons drifted into a level that the hole pulls down. So every functional's value may include some or all of that transfer, and a measured line may be split, or lie higher. ", "binding_energy_eV": {"r²SCAN": 204.15, "HSE06": 204.22, "PBEsol": 204.09}, "shifts": [{"from": "free TiCl4's Cl bonded to Ti", "eV": {"r²SCAN": -1.87, "HSE06": -1.84, "PBEsol": -1.94}, "initial-state_part_in_r²SCAN_eV": -0.2, "final-state_part_in_r²SCAN_eV": -1.67}], "in_r²SCAN": {"bader_charge_without_and_with_the_hole_e": [-0.56, 0.07], "species'_gain_of_bader_electrons_with_the_hole": 0.3, "range_of_the_like_atoms'_initial-state_shifts_from_this_one_eV": [-0.06, 0.02], "correction_for_the_hole's_images_already_included_eV": 2.85}}, {"line": "S 2p3/2", "atom": "S3", "which_is": "surface S bonded to Ge, and to Ti of the species", "atoms_like_it_with_itself": 1, "bond_lengths_ang": {"Ge": [2.29], "species Ti": [2.23]}, "height_over_the_clean_face's_outermost_heavy_atom_ang": -0.2, "binding_energy_eV": {"r²SCAN": 166.78, "HSE06": 166.85, "PBEsol": 166.79}, "in_r²SCAN": {"bader_charge_without_and_with_the_hole_e": [-0.8, -0.53], "correction_for_the_hole's_images_already_included_eV": 2.69}}], "agreement_of_the_functionals": {"shifts_whose_sign_they_agree_on": 2, "shifts_whose_sign_they_disagree_on": 0, "their_mean_span": "0.08 eV, or 3% of the shifts' mean size"}, "clean_face's_top_atoms'_binding_energies_in_r²SCAN_eV": ["S bonded to H and Ge, 0.1 Å deep: 167.14"], "structure": {"about": "In Å, with z along the outward normal. The atoms with lines are numbered, and the rest of the species and the slab's nearest atoms follow.", "cell_ang": [[11.313, 0.0, 0.0], [0.0, 11.313, 0.0], [0.0, 0.0, 25.0]], "atoms": ["Ti1 0.00 0.00 0.00", "Cl2 2.16 0.42 -0.15", "S3 -1.08 1.13 -1.60", "Cl -0.41 -2.14 -0.21", "Cl -0.81 0.77 1.87", "Ge -0.25 0.30 -3.56", "H 1.81 2.86 -0.93", "H -3.02 -0.87 -1.37", "H 1.93 -1.87 -2.08", "H -0.98 -4.66 -2.04", "H 4.71 1.04 -2.03"]}, "run_times": ["the ground state of a slab in VASP, in PBEsol and then r²SCAN, with its answer to a field (87 atoms): 1,344 s on 16 vCPUs (Intel Xeon).", "the ground state of a slab in VASP, in PBEsol and then r²SCAN and then HSE06 (87 atoms): 2,880 s on 16 vCPUs (Intel Xeon).", "a core hole of a slab in VASP, in PBEsol and then r²SCAN, 3 runs (87 atoms): 698 to 1,085 s each on 16 vCPUs (AMD EPYC).", "a core hole of a slab in VASP, in PBEsol and then r²SCAN and then HSE06, 3 runs (87 atoms): 1,722 to 2,976 s each on 16 vCPUs (AMD EPYC, Intel Xeon).", "a core hole of a slab in VASP, in r²SCAN (87 atoms): 780 s on 16 vCPUs (Intel Xeon).", "a core hole of a slab in VASP, in r²SCAN and then HSE06 (87 atoms): 2,810 s on 16 vCPUs (Intel Xeon)."]}